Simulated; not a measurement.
{"material": "amorphous SiO₂/largely crystalline HfO₂ with an oxide layer of B", "family": "dipole layers between amorphous silica and largely crystalline hafnia", "design": {"dopant": "B", "codopant": null, "share": 50}, "added_cations_1e14_per_cm2": {"B": 7.26}, "method": "Learned potentials made this structure. NEP89 quenched the two films, and PET-MAD relaxed them, and then, with every mass set to 25 u, melted the middle of the stack at 5000 K, held it at 3200 K for 4.5 ps, cooled it to 1400 K in 9 ps and then to 100 K, and relaxed it. r²SCAN at 500 eV (PAW, Γ point, dipole correction) then relaxed it for up to 12 steps, towards 0.12 eV/Å. Atoms tagged 0 stayed where the potentials put them, and those tagged 2 moved as one body. A threshold shift is the vacuum step of a blank, which is the same stack with a layer of HfO₂, less this stack's.", "check_against_measurements": "This method missed its check: for six elements, differences between mean shifts were 0.32 V off, where 0.25 was allowed and predicting no change gives 0.44. That supports a large change's direction, and not its size. The other quantities are unchecked. No measured shift was compared for B.", "limits": "There is no silicon channel, gate metal or fixed charge, and the layer was put at the interface by hand. The potentials have no explicit long-range electrostatics. PET-MAD's energies favour large dipoles more than r²SCAN's do, so it probably exaggerates differences between layers. The slab's free faces can set its gap.", "note": "This is one small glass. Its step scatters by about 0.8 V from glass to glass, so only the mean of many is a prediction. A state's shares are as the DFT code divides it among the atoms, and another division would give other shares.", "caution": "Some of these results are doubtful; see the notes after them.", "zero_of_the_shifts": "The blank only adds HfO₂ to HfO₂, which should shift nothing, yet its vacuum step lies 0.26 ± 0.05 V from that of the stack with no layer, for an unknown cause. So the zero of these shifts is unsure by about that much, and those from the blank were mostly more negative than the measured ones. This layer's mean shift is negative from the blank and positive from the stack with no layer, so the calculation doesn't show which way it moves a threshold.", "threshold_shift_of_all_cells_V": {"mean": -0.07, "standard_error": 0.08, "cells": 127, "mean_from_the_stack_with_no_layer": 0.189}, "r2SCAN": {"vacuum_step_hafnia_less_silica_eV": -1.198, "slab_gap_eV": 4.084, "highest_filled_state_shares": {"Si": 0.07, "O": 0.93, "Hf": 0.0, "B": 0.0}, "lowest_empty_state_shares": {"Si": 0.0, "O": 0.41, "Hf": 0.57, "B": 0.02}, "threshold_shift_V": -0.198, "largest_force_left_eV_per_angstrom": 0.065, "dopants": {"B": {"effective_coordination_number": 3.07, "oxygen_bond_angstrom": 1.381, "share_of_its_oxygens_on_Si": 0.3, "share_of_its_oxygens_on_Hf": 0.7}}, "Si_O_Si_bridges": 42, "oxygens_on_one_Si": 11, "O_O_bonds": 0}, "structure_from_the_learned_potentials": {"cell_angstrom": [10.5, 10.5, 29.0], "elements": "Si O O Si O O O O O O O O O O Si O O O O Si O Si O Si O O O Si O O Si O Si Si O O O O O Si O O Si Si Si Si Si O O O O O O Si Si O O O Si Si Si Si O O O O O O Si Si O O O O Hf O O Hf Hf O O Hf O O O O O Hf Hf O O Hf Hf O O Hf O O O O O Hf O O O Hf Hf Hf O O Hf O O O Hf O O O O O O O O Hf O Hf Hf Hf Hf O O O O O O O O Hf Hf Hf Hf O O O O O B B B B O O O O O O O B B B O B O O", "tags": "10011111001101001000000010101101100110010001010000011001001111001111100122122122222111111222112121112121222112121222112211221121211122121222111111111111111111111111", "positions_angstrom": [[4.93, 4.433, 9.661], [6.033, 1.217, 6.52], [3.886, 8.082, 8.836], [2.007, 5.042, 13.061], [2.738, 0.986, 12.479], [10.314, 7.222, 12.078], [9.857, 0.461, 10.358], [6.094, 3.485, 10.242], [4.447, 2.524, 8.246], [1.002, 2.716, 5.483], [2.456, 3.591, 12.525], [10.374, 2.673, 11.645], [8.086, 0.843, 8.206], [1.491, 7.811, 9.994], [3.244, 1.565, 8.776], [6.092, 9.52, 8.052], [0.414, 5.016, 13.359], [9.304, 9.105, 8.254], [6.905, 5.936, 6.248], [1.547, 9.244, 6.087], [5.449, 5.414, 8.499], [9.769, 4.477, 8.716], [0.288, 3.91, 7.615], [2.596, 6.413, 6.21], [6.148, 8.352, 14.874], [10.462, 9.365, 5.808], [7.764, 9.583, 10.325], [6.982, 0.121, 7.222], [2.685, 5.3, 14.505], [2.284, 6.324, 12.103], [2.14, 1.703, 6.098], [8.804, 4.912, 11.946], [6.117, 9.862, 14.242], [4.805, 9.402, 9.023], [7.857, 9.764, 6.154], [8.871, 3.415, 9.6], [2.274, 10.121, 14.678], [8.753, 5.523, 8.025], [1.642, 5.239, 5.612], [3.176, 2.374, 11.773], [5.622, 3.816, 6.347], [9.032, 7.354, 6.191], [8.516, 5.862, 6.461], [9.86, 1.147, 11.86], [4.952, 2.414, 6.696], [1.849, 10.321, 13.11], [9.152, 8.893, 6.619], [4.192, 6.049, 6.19], [2.104, 0.169, 5.546], [2.278, 7.878, 5.505], [9.487, 4.816, 5.6], [2.792, 2.033, 10.221], [1.878, 8.924, 12.311], [5.515, 5.344, 6.863], [2.284, 7.912, 8.587], [5.195, 9.531, 10.573], [2.138, 6.531, 7.765], [2.01, 1.713, 7.734], [8.802, 10.284, 9.295], [1.356, 7.553, 11.597], [9.67, 5.944, 12.892], [9.647, 3.941, 10.963], [3.814, 0.082, 8.614], [1.738, 9.137, 7.69], [0.116, 4.946, 10.053], [0.295, 0.378, 13.014], [4.57, 10.333, 14.224], [4.791, 2.444, 11.948], [6.545, 10.173, 11.203], [0.465, 4.179, 6.025], [3.65, 2.209, 5.748], [6.61, 9.689, 12.718], [7.28, 10.05, 23.451], [2.033, 3.039, 23.468], [7.698, 8.38, 19.352], [2.033, 10.044, 23.456], [4.476, 6.536, 23.517], [1.811, 8.31, 19.264], [5.905, 3.04, 21.977], [9.72, 3.043, 23.514], [7.28, 3.047, 23.444], [0.66, 10.045, 21.984], [9.722, 6.547, 23.508], [8.959, 4.881, 17.258], [8.757, 6.668, 19.351], [0.187, 6.99, 15.895], [3.376, 3.171, 19.54], [9.04, 1.036, 14.761], [7.89, 4.909, 19.346], [2.032, 6.547, 23.467], [4.476, 3.034, 23.512], [0.662, 3.046, 21.993], [2.024, 4.763, 19.392], [5.738, 2.607, 19.784], [10.045, 4.794, 21.699], [4.912, 9.941, 18.14], [2.069, 8.292, 21.504], [1.133, 10.111, 19.841], [6.124, 2.812, 16.354], [0.765, 1.642, 17.741], [7.317, 8.294, 21.499], [8.704, 6.488, 16.089], [10.043, 8.296, 21.693], [1.056, 6.51, 19.86], [2.072, 4.797, 21.511], [8.575, 8.295, 23.081], [3.324, 1.287, 23.09], [7.598, 1.191, 19.443], [3.538, 5.825, 18.632], [7.318, 4.802, 21.495], [1.852, 1.46, 19.325], [4.476, 10.037, 23.515], [8.724, 10.086, 19.316], [9.722, 10.045, 23.507], [8.572, 1.294, 23.078], [7.316, 1.295, 21.493], [1.425, 4.455, 17.402], [6.241, 6.458, 19.835], [10.044, 1.298, 21.694], [4.789, 1.288, 21.693], [3.668, 8.7, 19.035], [6.338, 4.588, 18.026], [4.794, 4.791, 21.702], [3.324, 8.286, 23.09], [4.517, 4.512, 16.613], [5.314, 6.428, 18.046], [8.572, 4.794, 23.082], [10.132, 3.109, 17.048], [5.906, 10.04, 21.982], [0.83, 3.129, 19.909], [4.421, 7.166, 16.163], [3.872, 10.177, 16.474], [2.068, 1.299, 21.505], [4.792, 8.288, 21.699], [3.583, 4.616, 10.327], [7.282, 6.546, 23.46], [8.601, 8.317, 17.102], [0.663, 6.545, 21.99], [5.911, 6.541, 21.987], [3.328, 4.788, 23.095], [2.847, 5.597, 16.38], [6.17, 10.087, 19.894], [6.503, 0.897, 17.694], [6.163, 8.327, 18.002], [6.615, 6.456, 16.206], [8.732, 6.33, 14.139], [3.569, 10.212, 15.155], [4.446, 2.32, 19.447], [5.673, 3.922, 16.97], [5.82, 2.4, 11.058], [9.732, 10.021, 15.821], [8.544, 2.988, 19.231], [10.225, 2.606, 15.2], [2.06, 7.323, 17.292], [7.088, 0.389, 15.014], [8.55, 1.201, 12.79], [6.554, 1.276, 10.891], [5.699, 7.352, 15.657], [9.654, 9.151, 16.817], [0.865, 7.686, 16.796], [0.38, 8.799, 17.505], [6.98, 1.814, 16.777], [8.34, 1.937, 16.638], [3.946, 1.093, 18.977]]}, "structure_after_r2SCAN": {"cell_angstrom": [10.5, 10.5, 29.0], "elements": "Si O O Si O O O O O O O O O O Si O O O O Si O Si O Si O O O Si O O Si O Si Si O O O O O Si O O Si Si Si Si Si O O O O O O Si Si O O O Si Si Si Si O O O O O O Si Si O O O O Hf O O Hf Hf O O Hf O O O O O Hf Hf O O Hf Hf O O Hf O O O O O Hf O O O Hf Hf Hf O O Hf O O O Hf O O O O O O O O Hf O Hf Hf Hf Hf O O O O O O O O Hf Hf Hf Hf O O O O O B B B B O O O O O O O B B B O B O O", "tags": "10011111001101001000000010101101100110010001010000011001001111001111100122122122222111111222112121112121222112121222112211221121211122121222111111111111111111111111", "positions_angstrom": [[4.904, 4.42, 9.634], [6.033, 1.217, 6.52], [3.886, 8.082, 8.836], [2.046, 5.023, 12.981], [2.735, 0.948, 12.488], [10.312, 7.184, 12.016], [9.886, 0.447, 10.324], [6.078, 3.515, 10.262], [4.447, 2.524, 8.246], [1.002, 2.716, 5.483], [2.458, 3.559, 12.471], [10.459, 2.64, 11.592], [8.086, 0.843, 8.206], [1.466, 7.834, 9.97], [3.244, 1.565, 8.776], [6.092, 9.52, 8.052], [0.458, 4.997, 13.301], [9.304, 9.105, 8.254], [6.905, 5.936, 6.248], [1.547, 9.244, 6.087], [5.449, 5.414, 8.499], [9.769, 4.477, 8.716], [0.288, 3.91, 7.615], [2.596, 6.413, 6.21], [6.248, 8.45, 14.932], [10.462, 9.365, 5.808], [7.783, 9.6, 10.345], [6.982, 0.121, 7.222], [2.798, 5.281, 14.375], [2.298, 6.302, 12.014], [2.14, 1.703, 6.098], [8.831, 4.835, 11.922], [6.117, 9.922, 14.26], [4.805, 9.402, 9.023], [7.857, 9.764, 6.154], [8.894, 3.383, 9.582], [2.272, 10.052, 14.651], [8.753, 5.523, 8.025], [1.642, 5.239, 5.612], [3.171, 2.324, 11.764], [5.622, 3.816, 6.347], [9.032, 7.354, 6.191], [8.516, 5.862, 6.461], [9.891, 1.139, 11.813], [4.952, 2.414, 6.696], [1.851, 10.274, 13.094], [9.152, 8.893, 6.619], [4.192, 6.049, 6.19], [2.104, 0.169, 5.546], [2.278, 7.878, 5.505], [9.487, 4.816, 5.6], [2.777, 1.973, 10.226], [1.869, 8.884, 12.294], [5.515, 5.344, 6.863], [2.284, 7.912, 8.587], [5.217, 9.534, 10.576], [2.138, 6.531, 7.765], [2.01, 1.713, 7.734], [8.805, 10.283, 9.284], [1.35, 7.529, 11.556], [9.695, 5.897, 12.829], [9.691, 3.892, 10.934], [3.814, 0.082, 8.614], [1.738, 9.137, 7.69], [0.13, 4.933, 10.042], [0.298, 0.338, 12.977], [4.569, 10.354, 14.209], [4.782, 2.407, 11.932], [6.557, 10.2, 11.204], [0.465, 4.179, 6.025], [3.65, 2.209, 5.748], [6.65, 9.79, 12.749], [7.498, 9.831, 23.261], [2.25, 2.82, 23.278], [7.878, 8.223, 19.166], [2.25, 9.824, 23.266], [4.693, 6.317, 23.327], [1.956, 8.114, 19.087], [6.122, 2.82, 21.787], [9.937, 2.824, 23.324], [7.497, 2.827, 23.254], [0.877, 9.825, 21.795], [9.939, 6.327, 23.318], [9.186, 4.76, 17.142], [8.91, 6.492, 19.183], [0.29, 6.952, 15.69], [3.609, 3.007, 19.325], [9.213, 1.021, 14.684], [8.078, 4.717, 19.155], [2.25, 6.327, 23.277], [4.693, 2.815, 23.322], [0.879, 2.826, 21.804], [2.227, 4.559, 19.215], [5.959, 2.409, 19.584], [10.262, 4.575, 21.509], [5.067, 9.711, 18.009], [2.286, 8.072, 21.315], [1.294, 9.913, 19.666], [6.126, 2.508, 16.16], [0.958, 1.435, 17.574], [7.534, 8.074, 21.31], [8.863, 6.364, 16.0], [10.261, 8.076, 21.503], [1.241, 6.293, 19.68], [2.289, 4.577, 21.322], [8.792, 8.075, 22.892], [3.542, 1.067, 22.9], [7.753, 1.021, 19.176], [3.689, 5.684, 18.425], [7.536, 4.582, 21.306], [2.06, 1.233, 19.133], [4.693, 9.817, 23.325], [8.899, 9.931, 19.11], [9.939, 9.825, 23.318], [8.789, 1.075, 22.889], [7.533, 1.076, 21.303], [1.593, 4.292, 17.248], [6.411, 6.128, 19.643], [10.261, 1.078, 21.505], [5.006, 1.068, 21.503], [3.786, 8.562, 18.952], [6.603, 4.334, 17.747], [5.011, 4.571, 21.512], [3.542, 8.067, 22.9], [4.726, 4.397, 16.444], [5.518, 6.139, 17.844], [8.789, 4.575, 22.892], [10.255, 2.924, 17.033], [6.124, 9.821, 21.792], [1.047, 2.913, 19.715], [4.574, 7.047, 16.04], [3.884, 10.004, 16.429], [2.286, 1.08, 21.315], [5.01, 8.069, 21.509], [3.522, 4.567, 10.228], [7.499, 6.326, 23.271], [8.748, 8.182, 17.016], [0.88, 6.326, 21.8], [6.128, 6.321, 21.797], [3.545, 4.568, 22.905], [3.008, 5.462, 16.257], [6.37, 9.881, 19.71], [6.647, 0.582, 17.469], [6.282, 8.068, 17.908], [6.784, 6.392, 16.013], [8.754, 6.289, 14.055], [3.565, 10.139, 15.134], [4.657, 2.135, 19.251], [5.848, 3.672, 16.744], [5.813, 2.408, 11.05], [9.736, 9.9, 15.669], [8.799, 2.794, 18.993], [10.415, 2.5, 15.143], [2.179, 7.196, 17.098], [7.06, 0.535, 15.039], [8.587, 1.25, 12.745], [6.561, 1.294, 10.86], [5.843, 7.321, 15.579], [9.772, 9.046, 16.686], [1.002, 7.617, 16.594], [0.532, 8.731, 17.299], [7.026, 1.404, 16.349], [8.43, 1.802, 16.475], [4.156, 0.906, 18.817]]}, "notes_on_the_results": {"known_limit": "The melt's height was fixed by an assumed volume for each oxide, mostly near its crystal's, so the added thickness largely repeats that input, and says little about which volumes suit a glass. Also, the blank's own HfO₂ opens about two Si–O–Si bridges a cell, and leaves about four more oxygens on one Si, so a gain in bridges against the blank needn't mean that a layer makes any. "}, "run_times": ["melt and quench of 2 cells with the learned potential PET-MAD, 64 runs (164 atoms): 2,351 to 4,803 s each on 4 vCPUs (AMD EPYC, Intel Xeon).", "r²SCAN relaxation, 128 runs (164 atoms): 96 to 655 s each on 16 vCPUs (AMD EPYC, Intel Xeon).", "HSE06 single point, 4 runs (164 atoms): 414 to 902 s each on 16 vCPUs (AMD EPYC, Intel Xeon)."]}